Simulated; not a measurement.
{"material": "P6/mmm YSi₂(11-20) on Pnma GeSe(100)", "family": "metals on semiconductors and insulators", "design": {"substrate": "GeSe", "film": "YSi2 P6/mmm", "fit": 1}, "method": "One abrupt interface between two stoichiometric slabs in vacuum, at 0 K, with the film strained to the substrate. Indices are on the axes of each space group's standard setting. Each crystal was relaxed beforehand in r²SCAN+rVV10 in VASP. The learned potential PET-MAD ranked its faces and endings, and with D3 chose the arrangement, and but for magnetic metals and some other magnets set the film's thinning and inner displacements and each slab's far face, which DFT holds as they are. r²SCAN+rVV10 in our DFT code (PAW, 480 eV, dipole correction) relaxed up to 6 Å on each side of the interface, and the same atoms of each slab alone, for up to three pairs of endings. The values are those of the pair with the highest work of separation less the cost of its two cuts, which is the potential's less what the bare slabs gain in DFT. Band edges are those of the unstrained bulk crystals in HSE06, plus any spin–orbit shift from r²SCAN in VASP, lined up by the atoms' potentials in each slab's middle, and followed to the interface along any field there.", "check_against_measurements": {"summary": "The barriers were compared with published measurements on 249 pairs, whatever face was measured and with a pair's two barriers related by its measured gap, and were 0.45 eV off for electrons and 0.53 for holes (root mean square), with the largest misses on wide gaps. Their differences between two substrates under one metal beat predicting none, though for electrons only narrowly without the gaps of over 5 eV, but those between two metals on one substrate didn't: they were 0.44 eV off against 0.38, though 70% of those measured at 0.2 eV or more had the right sign. The works were compared with those of 62 pairs, mostly from liquid drops on ceramics or glass and then raised by 28% (the median by which the solid metals' calculated surface energies exceed their liquids' measured surface tensions), and were 0.76 J/m² too high on average, most of all on nitrides, SiC and diamond, and their differences were worse than predicting none (1.04 against 0.54 J/m²). The dipole is unchecked. Where two metals' barriers were calculated to differ by 0.65 eV or more, the measured difference was typically a third of that, so a ranking of metals is the calculation's, and may not hold in real contacts. The 25 electron barriers that were calculated at 0.6 eV or less, with 1.5 eV or more for holes, were 0.5 eV too low on average. About a fifth of the library was added after this comparison: most of its magnets, ordered alloys and semimetals, every crystal of over 24 atoms, and those with Pr, Nd or a noble gas. Eleven electron barriers with those metals, seven of them Cr's, were then 0.77 eV off, or 0.43 without Cr on BN, which was 2.2 eV too low. Three more were stopped unfinished.", "properties": {"electron barrier": {"bar": "missed, with an error in a change of substrate of 0.63 eV, against a bar of 0.40 and 1.31 for predicting no change", "least_change_taken_as_resolved": "0.65 eV"}, "hole barrier": {"bar": "missed, with an error in a change of substrate of 0.80 eV, against a bar of 0.40 and 1.71 for predicting no change", "least_change_taken_as_resolved": "0.8 eV"}}, "failed": {"a barrier's change between two metals on one substrate": "an error of 0.44 eV, against a bar of 0.40 and 0.38 for predicting no change", "work of separation": "an error in a change of 1.04 J/m², against a bar of 0.45 and 0.54 for predicting no change"}}, "known_limit": "Against measurements of liquid metals on crystals with a gap, this method's works of separation did worse than predicting no change. They are those of ideal, clean faces, and can be many times the measured ones, above all on diamond, SiC and nitrides.", "warnings": ["Nothing tests how far the two crystals would react in time, or whether this interface could be grown. Other faces, endings or oxygen contents can give very different values."], "caution": "Some of these results are doubtful; see the notes after them.", "substrate": {"formula": "GeSe", "space_group": "Pnma", "lattice_lengths_A": [10.904, 3.785, 4.571], "face": "(100)", "cells_in_the_ending": 1, "outer_planes_before_relaxing": "GeSe, GeSe at 2.6 Å", "on_the_relaxed_bare_face": "each element's outermost atom lies at a depth of 0.0 Å for Ge and 0.2 Å for Se", "hse06_gap_eV": 1.33, "r2scan_rvv10_gap_without_spin_orbit_coupling_eV": 1.04, "spin_orbit_coupling_included": true, "bare_ionisation_energy_eV": 4.96, "bare_electron_affinity_eV": 3.63}, "film": {"formula": "YSi2", "space_group": "P6/mmm", "lattice_lengths_A": [4.067, 4.067, 3.975], "face": "(11-20)", "cells_in_the_ending": 1, "outer_planes_before_relaxing": "YSi₂, YSi₂ at 2.0 Å", "on_the_relaxed_bare_face": "each element's outermost atom lies at a depth of 0.0 Å for Si and 0.2 Å for Y", "note": "The lattice lengths are the unstrained crystal's, and the bare levels the strained film's.", "bare_work_function_eV": 3.73}, "fit": "2 cells of YSi₂(11-20) on 3 of GeSe(100), with [0001] along [010], in 51.9 Å² and 96 atoms; the film is strained by −2.7% and −4.8% in the plane and +3.7% along its normal", "values": {"electron_barrier_eV": 0.47, "hole_barrier_eV": 0.86, "work_of_separation_J_per_m2": 0.66, "shortest_distance_across_A": 2.74, "interface_dipole_eV": -0.37}, "standard_errors": {}, "definitions": {"electron_barrier_eV": "The substrate's conduction edge less the Fermi level.", "hole_barrier_eV": "The Fermi level less the substrate's valence edge.", "work_of_separation_J_per_m2": "The energy to part the interface into two relaxed slabs, with the film still strained.", "shortest_distance_across_A": "The shortest distance between an atom of the substrate and one of the film.", "interface_dipole_eV": "How far joining raises the film's levels against the substrate's, from where a common vacuum level puts them."}, "search": ["the learned potential PET-MAD, with D3's dispersion, relaxed 32 placings, and has a work of separation of 0.78 J/m² for this one", "GeSe ends, before relaxing and in one cell of its face, in GeSe, GeSe at 2.6 Å", "YSi₂ ends, before relaxing and in one cell of its face, in YSi₂, YSi₂ at 2.0 Å"], "other_endings": [], "bonding": "shortest distance across 2.74 Å (Si–Ge, the film's atom first); contacts within 1.17 times their covalent radii and 0.7 Å of both atoms' shortest: Y–Se 1.9 per nm² at 3.00 Å, Y–Ge 3.9 per nm² at 3.52–3.54 Å", "structure": {"cell_A": [[3.785, 0.0, 0.0], [0.0, 13.713, 0.0], [0.0, 0.0, 51.2]], "symbols": "Ge Se Se Ge Ge Se Se Ge Ge Se Se Ge Ge Se Se Ge Ge Se Se Ge Ge Se Se Ge Ge Se Se Ge Ge Se Se Ge Ge Se Se Ge Ge Se Se Ge Ge Se Se Ge Ge Se Se Ge Ge Se Se Ge Ge Se Se Ge Ge Se Se Ge Y Si Si Y Si Si Y Si Si Y Si Si Y Si Si Y Si Si Y Si Si Y Si Si Y Si Si Y Si Si Y Si Si Y Si Si", "substrate_atoms": 60, "positions_from_the_learned_potential_A": [[2.83, 2.82, 6.63], [0.94, 4.54, 6.84], [2.84, 2.26, 9.1], [0.94, 0.55, 9.31], [2.84, 4.04, 12.14], [0.95, 2.34, 12.41], [2.84, 0.05, 14.64], [0.95, 1.75, 14.91], [2.84, 2.82, 17.59], [0.95, 4.52, 17.86], [2.84, 2.23, 20.09], [0.95, 0.53, 20.36], [2.84, 4.04, 23.05], [0.95, 2.34, 23.31], [2.84, 0.05, 25.54], [0.95, 1.75, 25.81], [2.86, 3.0, 28.41], [0.97, 4.66, 28.73], [2.86, 2.43, 31.04], [0.97, 0.76, 31.37], [2.83, 7.39, 6.63], [0.94, 9.11, 6.84], [2.84, 6.83, 9.1], [0.94, 5.12, 9.31], [2.84, 8.61, 12.14], [0.95, 6.91, 12.41], [2.84, 4.62, 14.64], [0.95, 6.33, 14.91], [2.84, 7.39, 17.59], [0.95, 9.09, 17.86], [2.84, 6.81, 20.09], [0.95, 5.1, 20.36], [2.84, 8.61, 23.05], [0.95, 6.91, 23.31], [2.84, 4.62, 25.54], [0.95, 6.33, 25.81], [2.87, 7.42, 28.7], [0.98, 9.12, 28.9], [2.87, 6.69, 31.34], [0.98, 4.92, 31.42], [2.83, 11.96, 6.63], [0.94, 13.68, 6.84], [2.84, 11.4, 9.1], [0.94, 9.69, 9.31], [2.84, 13.18, 12.14], [0.95, 11.48, 12.41], [2.84, 9.19, 14.64], [0.95, 10.9, 14.91], [2.84, 11.96, 17.59], [0.95, 13.66, 17.86], [2.84, 11.38, 20.09], [0.95, 9.67, 20.36], [2.84, 13.18, 23.05], [0.95, 11.48, 23.31], [2.84, 9.19, 25.54], [0.95, 10.9, 25.81], [2.87, 12.09, 28.59], [0.97, 0.06, 28.86], [2.87, 11.55, 31.14], [0.98, 9.85, 31.39], [2.87, 3.43, 44.34], [0.98, 5.67, 44.57], [0.98, 1.18, 44.57], [2.87, 6.85, 42.43], [0.98, 2.24, 42.45], [0.98, 4.61, 42.45], [2.88, 3.42, 40.36], [0.99, 5.7, 40.37], [0.98, 1.15, 40.38], [2.87, 6.85, 38.32], [0.99, 2.26, 38.29], [0.98, 4.58, 38.3], [2.87, 3.43, 36.25], [0.98, 5.69, 36.22], [0.98, 1.17, 36.18], [2.87, 6.88, 34.26], [0.98, 2.27, 34.11], [0.98, 4.61, 34.11], [2.87, 10.29, 44.34], [0.98, 12.53, 44.57], [0.98, 8.04, 44.57], [2.87, 13.71, 42.43], [0.98, 9.1, 42.45], [0.98, 11.46, 42.45], [2.88, 10.28, 40.36], [0.99, 12.55, 40.37], [0.98, 8.0, 40.38], [2.88, 0.0, 38.29], [0.98, 9.13, 38.31], [0.98, 11.45, 38.3], [2.87, 10.28, 36.25], [0.98, 12.55, 36.21], [0.98, 8.03, 36.24], [2.87, 13.69, 34.12], [0.98, 9.11, 34.09], [0.98, 11.45, 34.15]], "relaxed_positions_A": [[2.83, 2.82, 6.63], [0.94, 4.54, 6.84], [2.84, 2.26, 9.1], [0.94, 0.55, 9.31], [2.84, 4.04, 12.14], [0.95, 2.34, 12.41], [2.84, 0.05, 14.64], [0.95, 1.75, 14.91], [2.84, 2.82, 17.59], [0.95, 4.52, 17.86], [2.84, 2.23, 20.09], [0.95, 0.53, 20.36], [2.84, 4.04, 23.05], [0.95, 2.34, 23.31], [2.84, 0.05, 25.54], [0.95, 1.75, 25.81], [2.86, 2.97, 28.42], [0.96, 4.65, 28.72], [2.86, 2.39, 31.01], [0.96, 0.71, 31.28], [2.83, 7.39, 6.63], [0.94, 9.11, 6.84], [2.84, 6.83, 9.1], [0.94, 5.12, 9.31], [2.84, 8.61, 12.14], [0.95, 6.91, 12.41], [2.84, 4.62, 14.64], [0.95, 6.33, 14.91], [2.84, 7.39, 17.59], [0.95, 9.09, 17.86], [2.84, 6.81, 20.09], [0.95, 5.1, 20.36], [2.84, 8.61, 23.05], [0.95, 6.91, 23.31], [2.84, 4.62, 25.54], [0.95, 6.33, 25.81], [2.86, 7.42, 28.69], [0.97, 9.11, 28.89], [2.86, 6.77, 31.33], [0.97, 5.02, 31.41], [2.83, 11.96, 6.63], [0.94, 13.68, 6.84], [2.84, 11.4, 9.1], [0.94, 9.69, 9.31], [2.84, 13.18, 12.14], [0.95, 11.48, 12.41], [2.84, 9.19, 14.64], [0.95, 10.9, 14.91], [2.84, 11.96, 17.59], [0.95, 13.66, 17.86], [2.84, 11.38, 20.09], [0.95, 9.67, 20.36], [2.84, 13.18, 23.05], [0.95, 11.48, 23.31], [2.84, 9.19, 25.54], [0.95, 10.9, 25.81], [2.86, 12.06, 28.55], [0.96, 0.05, 28.78], [2.86, 11.59, 31.1], [0.97, 9.9, 31.41], [2.87, 3.44, 44.33], [0.98, 5.68, 44.56], [0.98, 1.19, 44.56], [2.87, 6.86, 42.42], [0.98, 2.25, 42.44], [0.98, 4.61, 42.44], [2.87, 3.43, 40.35], [0.98, 5.7, 40.36], [0.98, 1.16, 40.36], [2.87, 6.85, 38.34], [0.98, 2.27, 38.28], [0.98, 4.56, 38.31], [2.87, 3.42, 36.26], [0.98, 5.69, 36.25], [0.98, 1.16, 36.18], [2.87, 6.88, 34.33], [0.98, 2.27, 34.12], [0.98, 4.61, 34.12], [2.87, 10.29, 44.33], [0.98, 12.54, 44.56], [0.98, 8.05, 44.56], [2.87, 13.72, 42.42], [0.98, 9.11, 42.44], [0.98, 11.47, 42.44], [2.87, 10.29, 40.35], [0.98, 12.56, 40.36], [0.98, 8.01, 40.36], [2.87, 0.01, 38.3], [0.98, 9.15, 38.32], [0.98, 11.44, 38.29], [2.87, 10.29, 36.25], [0.98, 12.57, 36.2], [0.98, 8.03, 36.26], [2.87, 13.69, 34.16], [0.98, 9.11, 34.1], [0.98, 11.44, 34.14]], "largest_force_eV_per_A": 0.038}, "notes_on_the_results": {"warnings": ["The calculated cell of GeSe differs in shape from its measured one by over 5%, so the fit and the strains may not be the real crystal's."]}, "run_times": ["structure search with the learned potential PET-MAD and D3 (96 atoms): 149 s on 16 vCPUs (AMD EPYC).", "r²SCAN+rVV10 potentials and edges of a bulk crystal in our DFT code (8 atoms): 7 s on 16 vCPUs (AMD EPYC).", "HSE06 band edges of a bulk crystal in our DFT code (8 atoms): 10 s on 16 vCPUs (AMD EPYC).", "r²SCAN+rVV10 relaxation of a slab in our DFT code, 3 runs (36 to 96 atoms): 46 to 203 s each on 16 vCPUs (AMD EPYC).", "r²SCAN+rVV10 single point of a slab in our DFT code, 3 runs (36 to 96 atoms): 13 to 125 s each on 16 vCPUs (AMD EPYC)."]}